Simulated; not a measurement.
{"formula": "LaFe2Si2", "space_group": "I4/mmm", "property": "orbital make-up of the electronic states", "method": {"name": "r²SCAN, with Löwdin's projections of the states", "program": "our DFT code", "known_error": "In our tests on 61 crystals, our DFT code and VASP agreed within 0.05 eV on a centre and 1 point on a share nine times in ten, but another choice of orbitals often changes a share by 10 to 60% of itself, and typically moves a centre by 0.1 eV, or by 0.3 for an early metal's d and 0.7 for a metal's p."}, "notes": ["Our DFT code projects the states on free atoms' orbitals, made orthogonal by Löwdin's method, and our own script averages over energy, so counts and shares are approximate.", "A shell's centre is the mean energy of the middle 80% of its filled states, over all its element's atoms, and its marks are the means around their 10% and 90% points. Its count includes its share of the bonds, so a formally empty shell has one too.", "Energies are from the Fermi level, and states are counted down to −12 eV, or −17 for La 5d and Si 3p. A shell may have gaps between its marks, so its centre is a mean and needn't be a level. Weight in a distant band can pull a mark far out, and the centre too.", "Densities of states are of both spins, and are converged to about 5%, except beside narrow peaks and in dips. Those at the Fermi level are averaged over about 0.1 eV, so beside a steep edge they take in its tail.", "The rest of the states lies in shells that aren't named, such as most elements' outer s, or in no orbital, as between the atoms. Most metals' empty p shells aren't projected on, so their neighbours' counts and shares take in part of that weight.", "The d shell of La is wide enough to take in part of the neighbours' states, so its weight in the filled states and at the Fermi level can be too high.", "The f shell of La is empty in the free atom, so its count is mixed in from other states, and its weight in the filled states and at the Fermi level depends much on the projection.", "The remaining notes are on the crystal's structure and ground state.", "r²SCAN puts the magnetic metals Cr, Fe and Co too low in energy beside many of their compounds, so one that has been made can seem unstable, most of all where that element is among its competing phases.", "r²SCAN can give a metal moments that are too large, or that the real one lacks, and can choose the wrong order."], "caution": "The crystal's structure or ground state is in some doubt; see the notes after the results.", "structure": {"cell": {"a": 4.116, "c": 10.124}, "sites": [["La", "2a", 0, 0, 0], ["Fe", "4d", 0, 0.5, 0.25], ["Si", "4e", 0, 0, 0.3687]], "relaxed_in": "r²SCAN", "starting_structure": "a calculated one from the Materials Project"}, "values": {"filled_shells": {"La 5d": {"electrons_per_atom": 2.4, "centre_eV": -2.68, "lower_mark_eV": -7.9, "upper_mark_eV": -0.5}, "La 4f": {"electrons_per_atom": 0.2, "centre_eV": -1.88, "lower_mark_eV": -5.2, "upper_mark_eV": -0.3}, "Fe 3d": {"electrons_per_atom": 6.8, "centre_eV": -2.42, "lower_mark_eV": -4.1, "upper_mark_eV": -0.6}, "Si 3p": {"electrons_per_atom": 3.1, "centre_eV": -3.01, "lower_mark_eV": -6.1, "upper_mark_eV": -1.0}}, "states_at_the_fermi_level_per_eV_per_atom": 0.53, "mean_states_per_eV_per_atom_in_ranges_from_the_fermi_level": {"−1.5 to 0 eV": 0.89, "−0.3 to 0 eV": 0.51, "0 to 0.3 eV": 0.51, "0 to 1.5 eV": 0.68}, "shares_at_the_fermi_level_percent": {"Fe 3d": 59, "La 5d": 19, "Si 3p": 11, "La 4f": 2, "the rest": 9}, "states_at_the_fermi_level_per_eV_per_atom_of_its_element": {"La 5d": 0.5, "La 4f": 0.061, "Fe 3d": 0.79, "Si 3p": 0.15}}, "ground_state": {"method": "r²SCAN", "program": "our DFT code", "energy_above_hull_meV_per_atom": 26, "magnetic_order": "antiferromagnetic"}, "notes_on_the_results": {"notes": ["Within 1.5 eV of the Fermi level the density of states, per eV and atom and averaged over about 0.1 eV, is highest (1.36) at −0.95 eV. It stays above half of that from −1.28 to −0.33 eV. Within 1.5 eV of the Fermi level it is lowest (0.32) at +0.35 eV.", "The remaining notes are on the crystal's structure and ground state.", "In its magnetic order, a distortion strains the crystal by up to 1.6%, which is averaged out in the structure that is given."]}, "run_times": {"this_property": ["Our DFT code, r²SCAN single point with density of states (10 atoms, 294 k-points, 1,859-point k-mesh for the density of states, spin-polarised): 44 s on 16 vCPUs (AMD EPYC)."]}}